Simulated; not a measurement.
{"formula": "PbSe3", "space_group": "P2_1/m", "property": "refractive index and optical absorption", "method": {"name": "r²SCAN+rVV10 by independent particles, moved to HSE06's gap, without excitons, local fields, phonons or spin–orbit coupling", "program": "dft", "known_error": "In our tests on 54 crystals with direct gaps over 1.2 eV, it missed the refractive index measured below the gap by 3% on average, while Abbe numbers were about a quarter too high, and absorption near the edge was often only half the measured."}, "notes": ["Local fields would lower the index and the absorption most for light polarised perpendicular to its layers. In our tests on four layered semiconductors, that index less the one within the layers was 0.2 to 0.6 too high, so a large birefringence may be half the real one, and a small one many times too small or of the wrong sign. If p, d or f levels of Pb form a band edge, spin–orbit coupling mixes them, which can brighten a weak or forbidden transition, though not one that parity forbids, and can shrink the spread between polarisations.", "Coordinates of k are in the reciprocal axes of the conventional cell.", "The remaining notes are on the crystal's structure and ground state.", "Without spin–orbit coupling, the gap in r²SCAN+rVV10 of a compound of Pb, Bi or Po can be far wider than the real one, as it is in PbTe and Bi₂Te₃."], "caution": "Some of these results are doubtful; see the notes after them.", "structure": {"cell": {"a": 6.066, "b": 4.195, "c": 9.632, "beta": 105.53}, "sites": [["Pb", "2e", 0.2191, 0.25, 0.4126], ["Se", "2e", 0.6929, 0.25, 0.3772], ["Se", "2e", 0.7371, 0.25, -0.0548], ["Se", "2e", 1.0277, 0.25, 0.8506]], "relaxed_in": "r²SCAN+rVV10", "starting_structure": "a calculated one from the Alexandria database"}, "values": {"refractive_index_at_long_wavelengths": 4.18, "electronic_permittivity": 17.5, "refractive_index_at_589_nm": 4.01, "refractive_index_at_589_nm_by_polarisation": {"along b": 3.7, "at 30° from c": 3.63, "at 14° from a": 4.71}, "birefringence_at_long_wavelengths": 0.528, "birefringence_at_589_nm": 1.077, "abbe_number": null, "onset_of_direct_absorption_at_1_per_μm_eV": 0.61, "onset_above_band_gap_eV": 0.13, "onset_of_direct_absorption_at_10_per_μm_eV": 0.93, "direct_absorption_at_589_nm_per_μm": 31, "efficiency_of_an_ideal_solar_cell_0.5_μm_thick_by_direct_absorption_percent": 12.7}, "ground_state": {"method": "r²SCAN+rVV10", "program": "dft", "energy_above_hull_meV_per_atom": 93, "magnetic_order": "none"}, "notes_on_the_results": {"notes": ["Every transition is moved up by 0.17 eV, which makes the least direct gap 0.53 eV, as in HSE06. The band gap in HSE06 is 0.48 eV, and without phonons nothing is absorbed between the two.", "The transition across r²SCAN+rVV10's least direct gap, at a point near k = (0.39, 0, −0.44), is weak: its Kane energy 2|p|²/m is 0.83 eV, as a mean over polarisations. The first transition at that point whose mean Kane energy is 1 eV or more lies 1.14 eV higher.", "Some polarisation reaches 1 per μm at 0.54 eV, and at 0.82 eV all of them do, a spread of 0.28 eV. The first polarisation lies at 52° from a and the last at 30° from c, 83° apart.", "Up to 8 eV, the mean ε₂, smoothed, has peaks of 15 at 1.6 eV, 20 at 2.8 eV and 8.8 at 5.0 eV.", "Light of 589 nm lies above the direct gap, so the index there is the real part of a complex one, which we haven't tested and which can change fast with the wavelength. The mean index rises by 0.5326 from 656 to 486 nm, for an Abbe number of 5.7, which doesn't count, since the crystal absorbs at or near those wavelengths.", "Sunlight (AM1.5G) offers 66.8 mA/cm² above the band gap of 0.48 eV, of which a film 500 nm thick on a mirror, with no reflection at its front, absorbs 62.2 by direct transitions. With only the radiative loss of a perfect absorber with that gap, a film's efficiency would be 12.7%.", "Spin–orbit coupling, which is left out, narrows the least direct gap by 0.10 eV, and may move the onsets by as much.", "The onsets share the error of HSE06's gap. In our tests on 27 semiconductors to which it gave under 1 eV, HSE06 missed the measured gap by 0.2 eV on average.", "The remaining notes are on the crystal's structure and ground state.", "The crystal's relaxation moved far from the starting structure."]}, "run_times": {"this_property": ["HSE06 single point with band energies (8 atoms, 72 k-points, bands at 8 k-points): 25 s on 16 vCPUs (AMD EPYC).", "r²SCAN+rVV10 single point with independent-particle optics, 2 runs (8 atoms, 140 k-points): 27 s (1 k-point for the optics, 11 empty bands) and 11 min (42 empty bands) on 4 vCPUs (AMD EPYC).", "Together these used 52 vCPU-minutes."]}}